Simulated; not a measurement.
{"formula": "AgCu2SbS4", "space_group": "I-42m", "property": "point defect", "of": {"defect": "interstitial S"}, "method": {"name": "r²SCAN supercell at one k-point, searched from several starting structures in PBEsol, corrected for its size, and set against HSE06's band edges", "program": "VASP 6.6.1, with our DFT code for the band edges and the permittivity, and pydefect 0.10.1 for the correction", "known_error": "This sort of defect wasn't checked systematically, but donors' levels deeper than 0.1 eV were 0.4 eV from measured ones on average, and anion vacancies' 0.6 eV; formation energies were 0.5 eV off for Schottky and Frenkel pairs, nearly all in halides, and a like calculation of neutral oxygen vacancies was 0.8 eV off; those tests had no host whose gap r²SCAN closes."}, "notes": ["Charges from 0 to −2 were calculated, in a supercell of 48 atoms whose images lie 10.3 Å apart. There, at one mean-value k-point, away from Γ, VASP relaxed eleven defect structures with PBEsol, and then, with r²SCAN, the best at each charge that the defect held. A relaxation stops, often at its first step in the second functional, once it is predicted to gain under 4 meV more in the first or 8 meV in the second, and that gain is counted. One that runs out of steps may have up to 50 meV left. The size correction (after Kumagai and Oba) uses a static permittivity of 14.9 to 19.5 by axis, from our DFT code's perturbation theory with r²SCAN. That functional gives this crystal next to no gap, so the permittivity is a rough one, from a coarse k-mesh that avoids the points of high symmetry.", "Only its likeliest places were calculated, so a lower one may have been missed. Only the nearest neighbours are listed, so longer bonds may be left out.", "The values leave out spin–orbit coupling.", "The remaining notes are on the crystal's structure and ground state.", "r²SCAN puts Cu's and Ag's filled d levels too high, so such a compound's gap is typically 0.6 to 1.1 eV too narrow, and can close."], "caution": "Some of these results are doubtful; see the notes after them.", "values": {"host_band_gap_eV": 0.71, "stable_charges": [0], "further_charges_may_be_stable": true, "transition_levels": [], "formation_energy_with_fermi_level_at_valence_band_top_eV": {"0": 1.57, "-2": 3.6}, "formation_energy_with_fermi_level_in_mid_gap_eV": 1.57, "growth_for_these_energies": {"favours_the_defect": "most", "chemical_potentials_from_elements_at_0_K_eV": {"S": -0.01}, "in_equilibrium_with": ["the phases into which the crystal would decompose, in its place", "solid AgS₂ (structure by analogy)", "solid Ag₃SbS₃ from the Materials Project", "solid Cu₉Sb₄S₁₂ (structure by analogy)", "solid CuS from our own calculations"]}}, "structure": {"cell": {"a": 5.579, "c": 10.71}, "sites": [["Ag", "2a", 0, 0, 0], ["Cu", "4d", 0, 0.5, 0.25], ["Sb", "2b", 0, 0, 0.5], ["S", "8i", 0.2402, 0.2402, 0.3603]], "relaxed_in": "r²SCAN", "starting_structure": "a calculated one from the Alexandria database"}, "ground_state": {"method": "r²SCAN", "program": "our DFT code", "energy_above_hull_meV_per_atom": 18, "magnetic_order": "none"}, "notes_on_the_results": {"notes": ["Aligned by the mean electrostatic potential, HSE06's valence-band top lies 0.56 eV below r²SCAN's, and its conduction-band bottom 0.14 eV above r²SCAN's, whose gap is 0.00 eV with the supercell's settings. Since its bands meet or nearly do, r²SCAN's edges needn't be the same states as HSE06's, so whatever rests on them is rough. Unless it is said below, a deep level stays put while those edges move, so its depth changes by that edge's shift.", "The defect is neutral at every Fermi level, with no level in the gap. No negative state was found to be stable in the gap (though the crossing (0/−2) lies only 0.31 eV inside the conduction band).", "At a charge of 0, it has 1 S at 2.20 Å, 1 Cu at 2.23 Å and 1 Sb at 2.52 Å, and one S atom has moved 1.2 Å away from it.", "At a charge of −2 it or the atoms near it can rearrange, but the best such structure that was found misses being stable by 0.61 eV where it comes nearest: it has 1 S at 2.06 Å and 1 Ag at 2.50 Å, and one S atom has moved 1.4 Å off its site.", "These energies put the crystal 18 meV per atom above its competing phases of other formulas, which is within the functional's error, so it is taken as level with them, which narrows the chemical potentials' range or fixes them. From its element at 0 K, whatever else that would form, it costs 0.01 eV less.", "No run was made at a positive charge, since the search stops where PBEsol shows no level of the defect's own for more holes, so such a state isn't ruled out.", "With the Fermi level at the valence-band top, the formation energy is 3.28 eV at a charge of −1. By these runs that charge is never stable, and in a larger cell the defect may not keep it."]}, "run_times": {"this_property": ["Our DFT code, r²SCAN single point (8 atoms, 75 k-points): 9 s on 4 vCPUs (AMD EPYC).", "Our DFT code, HSE06 single point with band energies, 2 runs (8 atoms, 5×5×5 k-mesh): 37 s (bands at 2 k-points) and 1.8 min (bands at 3 k-points) on 16 vCPUs (AMD EPYC).", "Our DFT code, HSE06 single point (8 atoms, 5×5×5 k-mesh): 39 s on 16 vCPUs (AMD EPYC).", "Our DFT code, r²SCAN single point with band energies (8 atoms, 147 k-points, bands at 4 k-points): 6 s on 4 vCPUs (AMD EPYC 9R45).", "Our DFT code, r²SCAN DFPT permittivity and Born charges with their ground state (8 atoms, 75 k-points): 9.4 min on 4 vCPUs (Intel Xeon 6975P-C).", "Our DFT code, r²SCAN DFPT Γ-point phonons with their ground state (8 atoms, 75 k-points): 47 min on 4 vCPUs (Intel Xeon Platinum 8259CL).", "pydefect, finite-size charge corrections, 8 runs: 2 to 3 s each on 4 vCPUs, summing to 18 s.", "Its runs, timed or not, include those on the perfect crystal, and any on an element, but not those behind its hull of competing phases."]}}